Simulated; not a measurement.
{"formula": "La3Ni4Sb4", "space_group": "Immm", "property": "relaxed structure and formation energy", "method": {"name": "r²SCAN", "program": "dft", "known_error": "On compounds other than oxides and halides in our tests, it missed measured formation enthalpies by 0.06 eV per atom and volumes by 1.6% on average. Its competing phases and elements may have used any of our builds. Put on one zero, their energies agreed within 0.13 meV per atom in nine of ten, but about one magnetic run in fifty ended in another state."}, "notes": ["A learned potential took the relaxation's first steps, and DFT finished it. No distortion of lower symmetry was looked for, except any that an order of spins or orbitals brings, so the crystal may be unstable against one.", "The values with spin–orbit coupling rest on a further run, with no atom moved. All the others leave it out.", "The hull is built from a list of measured and predicted phases of these elements, in the same method. Most of those were relaxed by a learned potential and then loosely by DFT, which in a few left the potential's cell as it was.", "In our tests the cohesive energies of 22 transition metals missed by 0.4 eV per atom on average, and a compound carries its elements' errors in proportion.", "The states at the Fermi level are averaged over about 0.1 eV.", "A label such as La1 counts that element's sites, in the structure's order.", "The formation energy is relative to double hcp La, ferromagnetic fcc Ni and rhombohedral Sb.", "Our list of phases has no other structure of this formula, so none was compared."], "structure": {"cell": {"a": 4.396, "b": 4.424, "c": 25.318}, "sites": [["La", "2a", 0, 0, 0], ["La", "4j", 0.5, 0, 0.3432], ["Ni", "4i", 0, 0, 0.2499], ["Ni", "4j", 0.5, 0, 0.0982], ["Sb", "4i", 0, 0, 0.442], ["Sb", "4j", 0.5, 0, 0.1978]], "relaxed_in": "r²SCAN", "before_relaxation": {"source": "a guess, made by putting other elements into a known structure and scaling its cell", "space_group": "Immm", "cell": {"a": 4.225, "b": 4.459, "c": 25.598}, "sites": [["La", "2a", 0, 0, 0], ["La", "4j", 0.5, 0, 0.3455], ["Ni", "4i", 0, 0, 0.2529], ["Ni", "4j", 0.5, 0, 0.0956], ["Sb", "4i", 0, 0, 0.4459], ["Sb", "4j", 0.5, 0, 0.194]]}}, "values": {"formation_energy_eV_per_atom": -0.847, "energy_above_hull_meV_per_atom": 48, "cohesive_energy_eV_per_atom": 4.54, "band_gap_eV": 0.0, "states_at_fermi_level_per_eV_per_atom": 0.43, "unenhanced_sommerfeld_coefficient_mJ_per_K2_per_mol_of_atoms": 1.02, "density_g_per_cm3": 7.68, "volume_Å3_per_atom": 22.38, "magnetic_order": "none", "formation_energy_with_spin_orbit_eV_per_atom": -0.846, "band_gap_with_spin_orbit_eV": 0.0, "states_at_fermi_level_with_spin_orbit_per_eV_per_atom": 0.44, "dimensions_of_bonding": 3, "is_polar": false, "nearest_neighbours_Å": {"Ni–Sb": 2.44, "La–Ni": 3.23}, "neighbours": {"La1": "4 Ni at 3.32 Å and 8 Sb at 3.45 Å", "La2": "8 Ni (4 at 3.23 and 4 at 3.45 Å) and 6 Sb (4 at 3.29 and 2 at 3.33 Å) [1 more Sb at 3.68 Å]", "Ni1": "4 Sb (2 at 2.56 and 2 at 2.58 Å), 4 Ni at 3.12 Å and 4 La at 3.23 Å", "Ni2": "3 Sb (2 at 2.44 and 1 at 2.52 Å) and 6 La (2 at 3.32 and 4 at 3.45 Å)", "Sb1": "2 Ni at 2.44 Å (131° apart), 1 Sb at 2.94 Å and 6 La (2 at 3.33 and 4 at 3.45 Å)", "Sb2": "5 Ni (1 at 2.52, 2 at 2.56 and 2 at 2.58 Å) and 4 La at 3.29 Å [1 more La at 3.68 Å]"}, "lowest_mixture_of_other_formulas": [{"formula": "LaNi2Sb2", "space_group": "P4/nmm", "share_of_atoms": 0.455, "formation_energy_eV_per_atom": -0.742, "structure_is_by_analogy": true}, {"formula": "LaSb", "space_group": "Fm-3m", "share_of_atoms": 0.364, "formation_energy_eV_per_atom": -1.534, "structure_is_from": "the Materials Project"}, {"formula": "Ni", "share_of_atoms": 0.182}], "energy_above_that_mixture_meV_per_atom": 48}, "notes_on_the_results": {"notes": ["No lower state came from starting with parallel or opposed spins."]}, "run_times": {"relaxation_and_ground_state": ["The learned potential PET-OMat, first guess at the structure, which DFT may not use (11 atoms): 8 s on 4 vCPUs (Intel Xeon).", "r²SCAN single point, 8 runs (11 atoms): from 20 s (240 k-points, light settings) to 50 s (128 k-points, spin-polarised, light settings) on 4 vCPUs (Intel Xeon), summing to 4.1 min.", "r²SCAN single point, 5 runs: from 14 s (11 atoms, 400 k-points) to 72 s (22 atoms, 120 k-points, spin-polarised, light settings) on 16 vCPUs (Intel Xeon), summing to 3.5 min.", "r²SCAN relaxation (11 atoms, 144 k-points, 5 steps): 22 s on 16 vCPUs (Intel Xeon).", "r²SCAN single point with band energies (11 atoms, 200 k-points, bands at 171 k-points): 30 s on 16 vCPUs (Intel Xeon).", "r²SCAN single point with density of states (11 atoms, 147 k-points, 1,176-point k-mesh for the density of states): 16 s on 16 vCPUs (Intel Xeon).", "r²SCAN+SOC single point with density of states (11 atoms, 147 k-points, 1,176-point k-mesh for the density of states): 83 s on 16 vCPUs (Intel Xeon).", "Together these used 1.9 vCPU-hours."]}}